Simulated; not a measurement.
{"formula": "Ti6Ir5Cu", "space_group": "Immm", "property": "Mössbauer parameters", "of": {"nucleus": "193Ir"}, "method": {"name": "r²SCAN", "program": "dft", "known_error": "These runs use's own PAW data, which differ from the ground state's."}, "notes": ["Spin–orbit coupling is left out, which can move the gradients at and beside Ir. In our tests it moved some heavy elements' by next to nothing, and Bi's in Bi₂Se₃ by over half."], "values": {"sites": {"Ir1": {"isomer_shift_mm_per_s": 1.46, "quadrupole_splitting_mm_per_s": -0.92, "Vzz_1e21_V_per_m2": -5.99, "asymmetry": 0.03, "Vzz_axis": "along b"}, "Ir2": {"isomer_shift_mm_per_s": 1.36, "quadrupole_splitting_mm_per_s": 1.53, "Vzz_1e21_V_per_m2": 9.93, "asymmetry": 0.01, "Vzz_axis": "along b"}, "Ir3": {"isomer_shift_mm_per_s": 1.79, "quadrupole_splitting_mm_per_s": 1.46, "Vzz_1e21_V_per_m2": 9.48, "asymmetry": 0.09, "Vzz_axis": "along b"}}, "mean_isomer_shift_mm_per_s": 1.55}, "structure": {"cell": {"a": 4.177, "b": 6.764, "c": 12.531}, "sites": [["Ti", "4g", 0, 0.2534, 0], ["Ti", "8l", 0, 0.2487, 0.3341], ["Ir", "2b", 0, 0.5, 0.5], ["Ir", "4i", 0, 0, 0.1678], ["Ir", "4j", 0.5, 0, 0.3357], ["Cu", "2c", 0.5, 0.5, 0]], "relaxed_in": "r²SCAN", "starting_structure": "a guess, made by putting other elements into a known structure and scaling its cell"}, "ground_state": {"method": "r²SCAN", "program": "dft", "energy_above_hull_meV_per_atom": 28, "magnetic_order": "none"}, "notes_on_the_results": {"notes": ["The parameters are for atoms at rest. Velocities are for the γ ray of 73 keV. The splitting has the sign of eQVzz, for the ground level's tabulated quadrupole moment Q of +751 mb (Stone, IAEA, INDC(NDS)-0833, 2021). A site's number counts its element's sites in the structure's order.", "By Löwdin's projections in the DFT code, Ir1's d orbitals hold 7.97 electrons, and dxy + dx²−y² − (dxz + dyz)/2 − dz² is 0.00, with z along the axis of Vzz; Ir2's d orbitals hold 8.02 electrons, and dxy + dx²−y² − (dxz + dyz)/2 − dz² is −0.08, with z along the axis of Vzz; Ir3's d orbitals hold 8.01 electrons, and dxy + dx²−y² − (dxz + dyz)/2 − dz² is −0.10, with z along the axis of Vzz. These counts move charge from anions to cations, so they compare only between sites with like neighbours, and to about 0.03 electron. A positive imbalance makes Vzz more positive, but uneven p orbitals, which aren't counted, often outweigh it.", "The isomer shift is against Ir metal, from the density at the nucleus by a straight line that is fitted to the measured shifts of 7 sites. So few sites make the known error itself unsure, and five of them are complex ions, which we calculated in salts of our own choice."]}, "run_times": {"this_property": ["r²SCAN single point with electric field gradients (12 atoms, 1,080 k-points): 2.8 min on 4 vCPUs (Intel Xeon).", "r²SCAN single point with electric field gradients on a coarser k-mesh as a check (12 atoms, 480 k-points): 34 s on 4 vCPUs (Intel Xeon).", "r²SCAN single point (12 atoms, 480 k-points): 38 s on 4 vCPUs (AMD EPYC).", "Together these used 16 vCPU-minutes."]}}